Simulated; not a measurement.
{"formula": "ScNbCoRu", "space_group": "F-43m", "property": "relaxed structure and formation energy", "method": {"name": "r²SCAN", "program": "dft", "known_error": "On magnetic metals in our tests, it missed measured formation enthalpies by 0.08 eV per atom and volumes by 2% on average. Its competing phases and elements may have used any of our builds. Put on one zero, their energies agreed within 0.13 meV per atom in nine of ten, but about one magnetic run in fifty ended in another state."}, "notes": ["A learned potential took the relaxation's first steps, and DFT finished it. No distortion of lower symmetry was looked for, except any that an order of spins or orbitals brings, so the crystal may be unstable against one.", "The hull is built from a list of measured and predicted phases of these elements, in the same method. Most of those were relaxed by a learned potential and then loosely by DFT, which in a few left the potential's cell as it was.", "In our tests the cohesive energies of 22 transition metals missed by 0.4 eV per atom on average, and a compound carries its elements' errors in proportion.", "The states at the Fermi level are averaged over about 0.1 eV.", "Our list of phases has no other structure of this formula, so none was compared.", "r²SCAN puts the magnetic metals Cr, Fe and Co too low in energy beside many of their compounds, so one that has been made can seem unstable, most of all where that element is among its competing phases. In our tests, the formation energies of CoSb, Co₂P, Zr₂Co, HfCo₂, FeGe, FeSi and Cr₃Si lay about 0.1 to 0.2 eV per atom above measured ones, but those of Pt's alloys with Cr or Fe (CrPt₃, FePt, FePt₃ and Fe₃Pt) lay about as far below.", "r²SCAN can give a metal moments that are too large, or that the real one lacks, and can choose the wrong order."], "values": {"formation_energy_eV_per_atom": -0.37, "energy_above_hull_meV_per_atom": 42, "cohesive_energy_eV_per_atom": 5.74, "band_gap_eV": 0.0, "states_at_fermi_level_per_eV_per_atom": 0.38, "unenhanced_sommerfeld_coefficient_mJ_per_K2_per_mol_of_atoms": 0.89, "density_g_per_cm3": 7.96, "volume_Å3_per_atom": 15.53, "magnetic_order": "ferromagnetic", "kind_of_order_is_decided_in_this_method": true, "net_moment_μB_per_formula_unit": 1.1, "dimensions_of_bonding": 3, "is_polar": false, "nearest_neighbours_Å": {"Nb–Co": 2.72, "Sc–Co": 2.72, "Sc–Ru": 2.72}, "neighbours": {"Sc": "4 Co at 2.72 Å, 4 Ru at 2.72 Å and 6 Nb at 3.14 Å", "Nb": "4 Co at 2.72 Å, 4 Ru at 2.72 Å and 6 Sc at 3.14 Å", "Co": "4 Sc at 2.72 Å, 4 Nb at 2.72 Å and 6 Ru at 3.14 Å", "Ru": "4 Sc at 2.72 Å, 4 Nb at 2.72 Å and 6 Co at 3.14 Å"}, "lowest_mixture_of_other_formulas": [{"formula": "Sc2NbRu3", "space_group": "Cmmm", "share_of_atoms": 0.5, "formation_energy_eV_per_atom": -0.63, "structure_is_by_analogy": true}, {"formula": "NbCo", "space_group": "Pm-3m", "share_of_atoms": 0.3, "formation_energy_eV_per_atom": -0.127, "structure_is_from": "the Materials Project"}, {"formula": "Sc5NbCo6", "space_group": "Immm", "share_of_atoms": 0.2, "formation_energy_eV_per_atom": -0.292, "structure_is_from": "Alexandria"}], "energy_above_that_mixture_meV_per_atom": 42}, "structure": {"cell": {"a": 6.287}, "sites": [["Sc", "4a", 0, 0, 0], ["Nb", "4b", 0.5, 0.5, 0.5], ["Co", "4c", 0.25, 0.25, 0.25], ["Ru", "4d", 0.75, 0.75, 0.75]], "relaxed_in": "r²SCAN", "before_relaxation": {"source": "a calculated one from the Alexandria database", "space_group": "F-43m", "cell": {"a": 6.3}, "sites": [["Sc", "4a", 0, 0, 0], ["Nb", "4b", 0.5, 0.5, 0.5], ["Co", "4c", 0.25, 0.25, 0.25], ["Ru", "4d", 0.75, 0.75, 0.75]]}}, "notes_on_the_results": {"notes": ["The formation energy is relative to hcp Sc (ferromagnetic in r²SCAN, unlike the real metal; the moments lower that metal by about 40 meV per Sc atom), bcc Nb, ferromagnetic fcc Co (lower in r²SCAN than its usual form) and hcp Ru."]}, "run_times": {"relaxation_and_ground_state": ["The learned potential PET-OMat, first guess at the structure, which DFT may not use (4 atoms): 8 s on 4 vCPUs (Intel Xeon).", "r²SCAN single point, 6 runs: from 8 s (4 atoms, 9×9×9 k-mesh, light settings) to 45 s (8 atoms, 512 k-points, spin-polarised, light settings) on 4 vCPUs (Intel Xeon), summing to 2.1 min.", "r²SCAN single point, 3 runs (spin-polarised): from 10 s to 51 s (both of those: 16 atoms, 256 k-points, light settings) on 16 vCPUs, summing to 1.7 min.", "r²SCAN relaxation (4 atoms, 9×9×9 k-mesh, spin-polarised, 5 steps): 29 s on 4 vCPUs (Intel Xeon).", "r²SCAN relaxation, 3 runs (spin-polarised, 4 steps): from 6 s (4 atoms, 15×15×15 k-mesh) to 21 s (4 atoms, 3,456 k-points) on 16 vCPUs, summing to 46 s.", "r²SCAN single point with band energies (4 atoms, 3,456 k-points, bands at 132 k-points, spin-polarised): 44 s on 4 vCPUs (Intel Xeon).", "Together these used 53 vCPU-minutes."]}}